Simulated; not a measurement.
{"formula": "CrFe2Ru", "space_group": "P4/mmm", "property": "magnetocrystalline anisotropy and orbital moments", "method": {"name": "r²SCAN with spin–orbit coupling, in the projected form, by second variation, summed by tetrahedra, without the spins' canting", "program": "dft", "known_error": "On 20 ferromagnetic metals in our tests, given their measured structures and orders, it had the measured easy direction for 16 and the anisotropy constant within a factor of two for 10, but another order can reverse its sign. r²SCAN has no unique form for spins that can tilt. On 60 random magnets with small cells, in the DFT code but with smearing, older PAW data and coarser k-meshes, the spin–orbit part in its multicollinear form, which we trust less, differed from the projected form's by a median of 21%, and had the other sign for 6."}, "notes": ["In the calculated order, spins are opposed in all of the Cr–Fe pairs at 2.62 Å and in none of the Fe–Fe pairs at 2.63 Å. The real crystal's pattern can be another.", "The anisotropy is for 0 K, and includes the dipolar energy. We haven't tested the orbital moments against measurements.", "The remaining notes are on the crystal's structure and ground state.", "r²SCAN puts the magnetic metals Cr, Fe and Co too low in energy beside many of their compounds, so one that has been made can seem unstable, most of all where that element is among its competing phases.", "r²SCAN can give a metal moments that are too large, or that the real one lacks, and can choose the wrong order."], "caution": "The crystal's structure or ground state is in some doubt; see the notes after the results.", "values": {"anisotropy_constant_MJ_per_m3": -1.25, "anisotropy_energy_meV_per_magnetic_atom": -0.13, "easy_plane_at_right_angles_to": "c", "direction_is_clear_of_the_k_point_error": true, "field_that_turns_it_out_of_the_plane_T": 4.3, "spin_magnetisation_T": 0.73, "orbital_moments_μB": {"spins along c": {"Cr": -0.017, "Fe": 0.064, "Ru": 0.049}, "spins along a": {"Cr": -0.016, "Fe": 0.062, "Ru": 0.041}}}, "structure": {"cell": {"a": 3.726, "c": 3.684}, "sites": [["Cr", "1a", 0, 0, 0], ["Fe", "2e", 0, 0.5, 0.5], ["Ru", "1c", 0.5, 0.5, 0]], "relaxed_in": "r²SCAN", "starting_structure": "a calculated one from the Alexandria database"}, "ground_state": {"method": "r²SCAN", "program": "dft", "energy_above_hull_meV_per_atom": 99, "magnetic_order": "ferrimagnetic"}, "notes_on_the_results": {"notes": ["Spin–orbit coupling is added to the collinear state by second variation. In r²SCAN the spin moments within atomic spheres are Cr −2.90, Fe 2.86, Ru 0.80 μB. The magnetic atoms are taken to be those of Cr and Fe.", "The spins lie in the plane at right angles to c. Along c they cost 0.133 meV per magnetic atom more, so K = −1.25 MJ/m³, to within about 0.04 from the k-points and how they are summed.", "In meV per magnetic atom, the energy along a less that along c is made of −0.086 from spin–orbit coupling in second variation with smearing, +0.002 from removing the smearing and −0.049 from the dipolar fields between the atoms (without a sample's shape). Half the change in each element's spin–orbit energy is Cr +0.013, Fe +0.075, Ru −0.171. That splits what two elements cause together equally between them, and would add up to the first part if second order were exact.", "Orbital moments are means over a site's atoms, projected on orthogonalised (Löwdin) atomic orbitals, in second variation, and positive where parallel to the atom's spin.", "As a magnet it has no easy axis, and so no magnetic hardness.", "The dipolar part is summed over the spin density of the run without spin–orbit coupling. It leaves out each atom's field on itself, taking an atom to be all the points that lie nearest to it. With touching spheres as the atoms, it would be −0.048 meV per magnetic atom, in place of −0.049.", "In its projected form, r²SCAN sees the spin density only along the direction that is being tested, so a tilt of the spins away from that direction has no exchange field. Symmetry lets the spins cant when they lie along some of these directions. The projected form leaves out the energy of that canting, which can exceed the whole anisotropy, and reverse its sign.", "The finest k-mesh has 18,522 points. The directions' energies are summed on it by tetrahedra, which have no smearing but converge more slowly with the k-mesh. The density, the spin and orbital moments and the elements' shares have a Gaussian smearing of 0.1 eV. The PAW data and the cutoff, of 561 eV, are the defaults of the DFT code.", "The remaining notes are on the crystal's structure and ground state.", "The ground state leaves out spin–orbit coupling, which is strong on Ru, and can change or remove the moments, and with them the order and any gap."]}, "run_times": {"this_property": ["r²SCAN single point (4 atoms, 686 k-points, spin-polarised): 18 s on 4 vCPUs (Intel Xeon).", "NumPy and SciPy, dipolar sum over the spin density: 2 s on 4 vCPUs (Intel Xeon).", "r²SCAN single point with force-theorem magnetic anisotropy, continued from the converged state, 2 runs (4 atoms, 686 k-points, spin-polarised): 2.2 min (5,488-point k-mesh for the non-self-consistent bands) and 4.0 min (18,522-point k-mesh for the non-self-consistent bands) on 4 vCPUs (Intel Xeon).", "Together these used 26 vCPU-minutes."]}}